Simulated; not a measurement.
{"formula": "BaMgSnTe3", "space_group": "P2_1/m", "property": "orbital make-up of the electronic states", "method": {"name": "r²SCAN+rVV10, with Löwdin's projections of the states", "program": "our DFT code", "known_error": "In our tests on 61 crystals, our DFT code and VASP agreed within 0.05 eV on a centre and 1 point on a share nine times in ten, but another choice of orbitals often changes a share by 10 to 60% of itself, and typically moves a centre by 0.1 eV, or by 0.3 for an early metal's d and 0.7 for a metal's p."}, "notes": ["Our DFT code projects the states on free atoms' orbitals, made orthogonal by Löwdin's method, and our own script averages over energy, so counts and shares are approximate.", "A shell's centre is the mean energy of the middle 80% of its filled states, over all its element's atoms, and its marks are the means around their 10% and 90% points. Its count includes its share of the bonds, so a formally empty shell has one too.", "Energies are from the valence-band top, and states are counted down to −17 eV. A shell may have gaps between its marks, so its centre is a mean and needn't be a level. Weight in a distant band can pull a mark far out, and the centre too.", "The shares of the highest filled and the lowest empty state are means over any states that are degenerate with them. Those within 0.3 eV can differ, since a flatter band nearby can outweigh that state.", "The rest of the states lies in shells that aren't named, such as most elements' outer s, or in no orbital, as between the atoms. Most metals' empty p shells aren't projected on, so their neighbours' counts and shares take in part of that weight.", "The empty d shell of Ba is projected on for the shares, and not for the counts.", "The d shell of Ba is wide enough to take in part of the neighbours' states, so its weight in the filled states can be too high.", "These states are calculated without spin–orbit coupling, which would split Ba 5p, Sn 5p and Te 5p.", "The remaining notes are on the crystal's structure and ground state.", "The gap in r²SCAN+rVV10 is typically 20 to 30% too narrow, by our tests."], "structure": {"cell": {"a": 9.555, "b": 4.581, "c": 10.359, "beta": 103.34}, "sites": [["Ba", "2e", 0.1855, 0.25, 0.2197], ["Mg", "2e", 0.0991, 0.25, 0.6083], ["Sn", "2e", 0.6568, 0.25, 0.1266], ["Te", "2e", 0.1034, 0.25, 0.8738], ["Te", "2e", 0.5611, 0.25, 0.8348], ["Te", "2e", 0.7939, 0.25, 0.4957]], "relaxed_in": "r²SCAN+rVV10", "starting_structure": "a calculated one from the Alexandria database"}, "values": {"filled_shells": {"Ba 5p": {"electrons_per_atom": 6.0, "centre_eV": -13.54, "lower_mark_eV": -13.7, "upper_mark_eV": -13.1}, "Sn 5s": {"electrons_per_atom": 1.9, "centre_eV": -5.48, "lower_mark_eV": -8.6, "upper_mark_eV": -0.4}, "Sn 5p": {"electrons_per_atom": 1.9, "centre_eV": null, "lower_mark_eV": null, "upper_mark_eV": -1.4}, "Te 5s": {"electrons_per_atom": 1.8, "centre_eV": -10.68, "lower_mark_eV": -11.2, "upper_mark_eV": -8.9}, "Te 5p": {"electrons_per_atom": 5.0, "centre_eV": -2.13, "lower_mark_eV": -4.1, "upper_mark_eV": -0.8}}, "shares_within_0.3_eV_of_the_valence_band_top_percent": {"Te 5p": 64, "Sn 5s": 20, "Ba 5d": 8, "Sn 5p": 4, "Te 5s": 1, "the rest": 4}, "shares_within_0.3_eV_of_the_conduction_band_bottom_percent": {"Ba 5d": 48, "Sn 5p": 13, "Te 5p": 5, "Te 5s": 3, "the rest": 30}, "shares_of_the_highest_filled_state_percent": {"Te 5p": 66, "Sn 5s": 23, "Sn 5p": 4, "the rest": 6}, "shares_of_the_lowest_empty_state_percent": {"Ba 5d": 64, "Te 5p": 2, "Sn 5p": 2, "the rest": 30}}, "ground_state": {"method": "r²SCAN+rVV10", "program": "our DFT code", "energy_above_hull_meV_per_atom": 62, "magnetic_order": "none"}, "notes_on_the_results": {"notes": ["Part of Sn 5p lies far down, among the s bands, which pull its lower mark down to −9.9 eV, and can pull its centre too, which comes out at −3.37 eV, so neither is given as a value.", "The highest energy at which Ba 5p holds most of the states is −13.35 eV, and the next band begins 1.75 eV above that."]}, "run_times": {"this_property": ["Our DFT code, r²SCAN+rVV10 single point with density of states, 2 runs (12 atoms, 54 k-points, 432-point k-mesh for the density of states): 51 to 56 s each on 16 vCPUs (AMD EPYC).", "Of these, the runs added for the analysis of the shells (methods run: r²SCAN+rVV10) used 14 vCPU-minutes.", "Of these, the runs added for the analysis of the band edges (methods run: r²SCAN+rVV10) used 15 vCPU-minutes.", "A calculation may also rest on runs that weren't added for it."]}}